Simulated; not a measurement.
{"formula": "Ba3Ge2As4", "space_group": "C2/c", "property": "relaxed structure and formation energy", "method": {"name": "r²SCAN+rVV10", "program": "dft"}, "notes": ["A learned potential took the relaxation's first steps, and DFT finished it. No distortion of lower symmetry was looked for, except any that an order of spins or orbitals brings, so the crystal may be unstable against one.", "The hull is built from a list of measured and predicted phases of these elements, in the same method. Most of those were relaxed by a learned potential and then loosely by DFT, which in a few left the potential's cell as it was.", "A label such as Ba1 counts that element's sites, in the structure's order.", "The formation energy is relative to bcc Ba, diamond Ge and grey As.", "Our list of phases has no other structure of this formula, so none was compared."], "caution": "Some of these results are doubtful; see the notes after them.", "values": {"formation_energy_eV_per_atom": -0.963, "energy_above_hull_meV_per_atom": 0, "cohesive_energy_eV_per_atom": 3.97, "band_gap_eV": 0.86, "gap_is_direct": true, "least_direct_gap_eV": 0.86, "density_g_per_cm3": 5.09, "volume_Å3_per_atom": 31.08, "magnetic_order": "none", "dimensions_of_bonding": 3, "is_polar": false, "nearest_neighbours_Å": {"Ge–As": 2.42, "Ba–As": 3.27}, "neighbours": {"Ba1": "6 As (2 at 3.29, 2 at 3.32 and 2 at 3.33 Å) [BaAs₆ octahedron, angles 79 to 97°]", "Ba2": "6 As (2 at 3.31, 2 at 3.34 and 2 at 3.50 Å) [BaAs₆ octahedron, angles 86 to 97°]", "Ba3": "6 As (2 at 3.27, 2 at 3.31 and 2 at 3.52 Å) [BaAs₆ octahedron, angles 78 to 105°]", "Ge": "3 As (1 at 2.42, 1 at 2.49 and 1 at 2.50 Å) and 1 Ge at 2.49 Å [GeAs₃, with angles of 97, 116 and 117°]", "As1": "1 Ge at 2.42 Å and 5 Ba at 3.27 to 3.34 Å", "As2": "2 Ge at 2.49 and 2.50 Å (83° apart) and 4 Ba at 3.31 to 3.52 Å"}, "shortest_distances_of_other_pairs_Å": {"Ba–Ge": 3.8}, "lowest_mixture_of_other_formulas": [{"formula": "BaGe2As2", "space_group": "P4_2mc", "share_of_atoms": 0.37, "formation_energy_eV_per_atom": -0.634, "structure_is_from": "the Materials Project"}, {"formula": "Ba2GeAs2", "space_group": "P2_1/c", "share_of_atoms": 0.37, "formation_energy_eV_per_atom": -1.112, "structure_is_from": "the Materials Project"}, {"formula": "Ba3As4", "space_group": "Fdd2", "share_of_atoms": 0.259, "formation_energy_eV_per_atom": -1.213, "structure_is_by_analogy": true}], "energy_above_that_mixture_meV_per_atom": -3}, "structure": {"cell": {"a": 9.673, "b": 17.657, "c": 7.741, "beta": 122.19}, "sites": [["Ba", "4e", 0, 0.0585, 0.25], ["Ba", "4e", 0, 0.566, 0.25], ["Ba", "4e", 0, 0.8115, 0.25], ["Ge", "8f", 0.1519, 0.3212, 0.3439], ["As", "8f", 0.2449, 0.4324, 0.2529], ["As", "8f", 0.2451, 0.1974, 0.2858]], "relaxed_in": "r²SCAN+rVV10", "before_relaxation": {"source": "a calculated one from the Open Quantum Materials Database", "space_group": "C2/c", "cell": {"a": 9.805, "b": 17.886, "c": 7.848, "beta": 122.23}, "sites": [["Ba", "4e", 0, 0.0588, 0.25], ["Ba", "4e", 0, 0.5643, 0.25], ["Ba", "4e", 0, 0.8114, 0.25], ["Ge", "8f", 0.1527, 0.3203, 0.344], ["As", "8f", 0.2452, 0.4321, 0.2522], ["As", "8f", 0.2463, 0.1966, 0.2858]]}}, "notes_on_the_results": {"notes": ["Through its 6 As, Ba1 shares edges with 9 Ba and 2 Ge, and corners with 4 Ba (Ba–As–Ba 167 to 176°) and 4 Ge. Through its 6 As, Ba2 shares edges with 9 Ba, and corners with 4 Ba (Ba–As–Ba 176°) and 8 Ge. Through its 6 As, Ba3 shares edges with 8 Ba and 2 Ge, and corners with 4 Ba (Ba–As–Ba 167 to 176°) and 6 Ge. Through its 3 As, Ge shares edges with 2 Ba and 1 Ge, and corners with 9 Ba.", "The relaxed crystal is itself among the listed phases, one built by analogy with a form of Ba₃Si₂As₄.", "No moments survive from a start with parallel spins.", "The band gap is direct, at Γ.", "At its size, the gap in r²SCAN+rVV10 is typically 20 to 40% too narrow, by our tests, and can be under half the real one."], "on_the_method": {"known_error": "On compounds with a large volume per atom in our tests, it missed measured formation enthalpies by 0.06 eV per atom and volumes by 1.7% on average. Its competing phases and elements may have used any of our builds. Put on one zero, their energies agreed within 0.13 meV per atom in nine of ten, but about one magnetic run in fifty ended in another state."}}, "run_times": {"relaxation_and_ground_state": ["The learned potential PET-MAD, first guess at the structure, which DFT may not use (18 atoms): 15 s on 4 vCPUs (AMD EPYC).", "r²SCAN+rVV10 single point, 2 runs (18 atoms): 11 s (16 k-points, spin-polarised) and 15 s (80 k-points) on 16 vCPUs (AMD EPYC).", "r²SCAN+rVV10 relaxation (18 atoms, 36 k-points, 6 steps): 32 s on 16 vCPUs (Intel Xeon).", "r²SCAN+rVV10 single point with band energies, 2 runs (18 atoms, 40 k-points): 17 s (bands at 15 k-points) and 20 s (bands at 79 k-points) on 16 vCPUs.", "Together these used 26 vCPU-minutes."]}}